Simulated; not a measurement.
{"material": "amorphous SiO₂/largely crystalline HfO₂ with an oxide layer of 75% Ta and 25% Dy", "family": "dipole layers between amorphous silica and largely crystalline hafnia", "design": {"dopant": "Dy", "codopant": "Ta", "share": 75}, "added_cations_1e14_per_cm2": {"Dy": 1.81, "Ta": 5.44}, "method": "Learned potentials made this structure. NEP89 quenched the two films, and PET-MAD relaxed them, and then, with every mass set to 25 u, melted the middle of the stack at 5000 K, held it at 3200 K for 4.5 ps, cooled it to 1400 K in 9 ps and then to 100 K, and relaxed it. r²SCAN in our DFT code at 500 eV (PAW, Γ point, dipole correction) then relaxed it for up to 12 steps, towards 0.12 eV/Å. Atoms tagged 0 stayed where the potentials put them, and those tagged 2 moved as one body. The undoped stacks' and crystalline oxides' values were calculated beforehand in our DFT code, with the same PAW files. A threshold shift is the vacuum step of a blank, which is the same stack with a layer of HfO₂, less this stack's. The learned potential is poor for open 4f shells, so it melted Y in place of Dy, and only the DFT relaxation tells the two apart. There Dy is trivalent, with its 4f electrons held in the core, so their levels are left out of the gap.", "check_against_measurements": "This method missed its check: for six elements, differences between mean shifts were 0.32 V off, where 0.25 was allowed and predicting no change gives 0.44. That supports a large change's direction, and not its size. The other quantities are unchecked. Measured with Dy alone, in other stacks: about −0.25 V from a 1 nm cap, of which an unknown share reached the interface (Van Elshocht et al., Journal of Vacuum Science and Technology B 27, 209, 2009).", "limits": "There is no silicon channel, gate metal or fixed charge, and the layer was put at the interface by hand. The potentials have no explicit long-range electrostatics. PET-MAD's energies favour large dipoles more than r²SCAN's do, so it probably exaggerates differences between layers. The slab's free faces can set its gap. The melt's height is fixed by an assumed volume for each oxide, which the added thickness mostly repeats.", "note": "This is one small glass. Its step scatters from glass to glass by 0.6 to 1.2 V, depending on the layer, so only the mean of many is a prediction. A state's shares are as our DFT code divides it among the atoms, and another division would give other shares.", "caution": "Some of these results are doubtful; see the notes after them.", "zero_of_the_shifts": "The blank only adds HfO₂ to HfO₂, which should shift nothing, yet its vacuum step lies 0.26 ± 0.05 V from that of the stack with no layer, for an unknown cause. So the zero of these shifts is unsure by about that much, and those from the blank were mostly more negative than the measured ones. This layer's mean shift is negative from the blank and positive from the stack with no layer, so the calculation doesn't show which way it moves a threshold.", "threshold_shift_of_all_cells_V": {"mean": -0.129, "standard_error": 0.079, "cells": 127, "mean_from_the_stack_with_no_layer": 0.136}, "r2SCAN": {"vacuum_step_hafnia_less_silica_eV": -1.105, "slab_gap_eV": 3.951, "highest_filled_state_shares": {"O": 0.95, "Si": 0.0, "Hf": 0.03, "Ta": 0.01, "Dy": 0.01}, "lowest_empty_state_shares": {"O": 0.4, "Si": 0.01, "Hf": 0.11, "Ta": 0.47, "Dy": 0.01}, "threshold_shift_V": -0.171, "largest_force_left_eV_per_angstrom": 0.111, "dopants": {"Dy": {"effective_coordination_number": 5.87, "oxygen_bond_angstrom": 2.252, "share_of_its_oxygens_on_Si": 0.08, "share_of_its_oxygens_on_Hf": 0.54}, "Ta": {"effective_coordination_number": 4.78, "oxygen_bond_angstrom": 1.921, "share_of_its_oxygens_on_Si": 0.32, "share_of_its_oxygens_on_Hf": 0.4}}, "Si_O_Si_bridges": 44, "oxygens_on_one_Si": 8, "O_O_bonds": 0}, "structure_from_the_learned_potentials": {"cell_angstrom": [10.5, 10.5, 30.0], "elements": "O O O O O O Si O Si Si Si O O O O O Si Si Si O O O O O O Si Si Si O O O Si O O O O Si O O O O Si O O O O Si Si O O Si Si O O Si O O O O O Si Si Si Si O O O Si O O O Si O O Hf O O Hf Hf Hf O O O Hf O O O O Hf O O O Hf O O Hf O O O O Hf O Hf O O Hf O O O O O O Hf Hf Hf O Hf Hf O O O Hf Hf O Hf O O O Hf O Hf O O O O O O O O Hf Hf O O Hf Ta O O Dy Ta O Dy O Ta O O O O Ta O O O O Ta Ta O O O O O O", "tags": "01000110010010111010110110011101111010000110111101110000110000011010101022221112112112212212212122211122122221112211111112221112121121212122221111111111111111111111111111", "positions_angstrom": [[2.609, 7.785, 8.42], [8.003, 5.599, 15.996], [5.663, 5.964, 8.637], [4.306, 8.141, 6.471], [8.296, 1.01, 6.308], [7.406, 7.679, 12.129], [8.44, 1.049, 11.991], [8.242, 5.737, 7.632], [5.286, 4.387, 8.57], [7.429, 3.573, 10.538], [10.488, 8.053, 6.585], [6.395, 3.799, 7.561], [2.936, 2.718, 11.488], [2.153, 3.563, 5.851], [5.887, 3.723, 9.95], [1.106, 9.801, 9.718], [2.423, 3.803, 12.619], [8.825, 5.439, 6.145], [1.268, 8.219, 9.254], [3.838, 4.085, 7.908], [4.648, 0.954, 10.547], [3.703, 4.078, 13.614], [0.274, 1.742, 6.141], [7.608, 4.916, 11.481], [5.337, 9.142, 12.759], [6.728, 1.001, 6.638], [0.624, 3.317, 6.386], [5.1, 9.035, 14.367], [7.939, 6.897, 9.818], [9.416, 0.335, 10.904], [6.477, 1.127, 8.266], [5.672, 0.218, 9.473], [7.419, 2.146, 11.319], [6.603, 9.747, 10.424], [4.292, 1.591, 13.347], [6.797, 8.0, 7.655], [10.399, 3.484, 9.391], [1.538, 8.068, 6.067], [9.853, 0.628, 8.336], [2.889, 5.972, 6.396], [6.051, 10.086, 6.214], [0.667, 5.945, 11.243], [0.552, 2.101, 10.001], [4.785, 4.361, 5.492], [3.116, 6.767, 16.631], [0.367, 4.796, 10.17], [3.677, 1.286, 11.844], [0.04, 0.557, 9.775], [9.567, 6.902, 5.847], [8.747, 3.464, 9.531], [6.759, 9.18, 11.952], [8.173, 6.453, 11.354], [9.976, 4.324, 5.816], [4.895, 9.647, 8.536], [7.15, 6.618, 8.449], [6.222, 2.207, 5.654], [1.862, 0.671, 14.893], [1.262, 7.305, 10.589], [7.487, 4.775, 5.382], [0.604, 3.731, 7.94], [3.409, 4.463, 6.374], [5.507, 8.925, 7.217], [6.265, 3.812, 5.94], [4.295, 2.813, 14.476], [3.559, 9.237, 14.794], [0.049, 7.833, 8.237], [9.221, 1.88, 13.119], [2.859, 7.511, 6.836], [9.721, 6.394, 11.868], [9.984, 9.557, 6.236], [7.644, 10.322, 12.684], [9.77, 0.587, 6.729], [8.895, 3.684, 22.604], [1.902, 8.935, 22.611], [7.145, 10.349, 23.089], [3.645, 1.289, 24.618], [0.107, 4.899, 20.953], [0.251, 0.797, 19.219], [1.926, 3.816, 20.2], [5.397, 2.436, 24.192], [0.672, 4.317, 18.556], [5.481, 5.083, 19.085], [3.65, 8.98, 24.569], [9.867, 8.837, 17.317], [5.81, 10.152, 18.828], [1.898, 6.213, 22.801], [7.148, 6.54, 24.613], [0.039, 10.196, 20.951], [7.147, 5.099, 23.088], [1.898, 3.685, 22.606], [8.738, 4.878, 18.893], [5.4, 3.682, 22.605], [3.646, 10.348, 23.092], [7.001, 7.715, 20.555], [8.897, 8.933, 22.607], [7.19, 6.16, 19.346], [0.148, 6.54, 24.615], [5.395, 0.962, 22.803], [7.147, 1.29, 24.614], [9.126, 2.041, 19.009], [0.045, 6.163, 19.246], [0.133, 10.228, 13.482], [8.896, 2.437, 24.189], [3.648, 3.731, 24.563], [0.152, 7.625, 20.712], [1.899, 7.684, 24.193], [1.897, 0.963, 22.803], [0.146, 1.291, 24.616], [3.649, 6.538, 24.614], [7.056, 2.468, 20.417], [8.296, 8.496, 16.152], [3.631, 4.825, 20.999], [0.147, 10.35, 23.092], [3.647, 5.099, 23.087], [8.92, 8.763, 20.56], [0.236, 6.826, 17.22], [5.341, 3.637, 20.512], [3.815, 6.179, 18.451], [7.232, 4.918, 20.981], [1.443, 9.288, 18.823], [4.1, 7.755, 19.715], [5.398, 7.685, 24.189], [1.897, 2.436, 24.191], [0.146, 8.981, 24.567], [5.404, 9.135, 20.438], [3.575, 9.903, 20.981], [2.034, 1.55, 18.242], [8.897, 0.96, 22.801], [2.115, 8.43, 20.474], [5.395, 8.934, 22.604], [7.331, 0.913, 19.123], [7.27, 10.233, 20.958], [5.398, 6.211, 22.799], [0.54, 2.395, 20.528], [7.144, 8.982, 24.564], [3.765, 2.5, 19.919], [7.147, 3.733, 24.565], [8.894, 7.446, 18.844], [0.144, 3.732, 24.562], [0.147, 5.1, 23.088], [8.898, 7.685, 24.192], [8.898, 6.212, 22.801], [5.984, 10.127, 15.175], [9.031, 3.472, 20.435], [0.246, 1.664, 14.252], [5.839, 2.596, 15.047], [2.695, 10.484, 12.2], [2.274, 10.194, 16.868], [3.668, 2.459, 17.851], [2.054, 6.484, 19.467], [9.885, 4.378, 16.709], [8.95, 9.972, 18.934], [5.972, 1.157, 16.302], [3.49, 2.89, 15.898], [4.205, 0.659, 16.947], [7.607, 0.959, 17.052], [1.267, 2.976, 13.416], [1.542, 6.864, 15.592], [0.91, 8.732, 15.825], [5.72, 7.562, 14.8], [0.794, 5.238, 15.263], [6.092, 7.031, 17.688], [1.851, 9.569, 13.681], [7.042, 7.141, 16.088], [1.743, 7.628, 13.78], [1.805, 5.229, 12.172], [3.138, 4.274, 18.232], [10.073, 2.488, 15.716], [0.089, 0.182, 17.209], [5.625, 2.385, 17.998]]}, "structure_after_r2SCAN": {"cell_angstrom": [10.5, 10.5, 30.0], "elements": "O O O O O O Si O Si Si Si O O O O O Si Si Si O O O O O O Si Si Si O O O Si O O O O Si O O O O Si O O O O Si Si O O Si Si O O Si O O O O O Si Si Si Si O O O Si O O O Si O O Hf O O Hf Hf Hf O O O Hf O O O O Hf O O O Hf O O Hf O O O O Hf O Hf O O Hf O O O O O O Hf Hf Hf O Hf Hf O O O Hf Hf O Hf O O O Hf O Hf O O O O O O O O Hf Hf O O Hf Ta O O Dy Ta O Dy O Ta O O O O Ta O O O O Ta Ta O O O O O O", "tags": "01000110010010111010110110011101111010000110111101110000110000011010101022221112112112212212212122211122122221112211111112221112121121212122221111111111111111111111111111", "positions_angstrom": [[2.609, 7.785, 8.42], [8.396, 6.014, 15.85], [5.663, 5.964, 8.637], [4.306, 8.141, 6.471], [8.296, 1.01, 6.308], [7.53, 7.752, 12.102], [8.59, 1.125, 12.018], [8.242, 5.737, 7.632], [5.286, 4.387, 8.57], [7.471, 3.608, 10.552], [10.488, 8.053, 6.585], [6.395, 3.799, 7.561], [3.062, 2.85, 11.349], [2.153, 3.563, 5.851], [5.931, 3.74, 9.95], [1.165, 9.848, 9.648], [2.584, 3.929, 12.5], [8.825, 5.439, 6.145], [1.275, 8.258, 9.232], [3.838, 4.085, 7.908], [4.771, 1.037, 10.466], [3.939, 4.237, 13.378], [0.274, 1.742, 6.141], [7.642, 4.954, 11.493], [5.469, 9.289, 12.646], [6.728, 1.001, 6.638], [0.624, 3.317, 6.386], [5.331, 9.196, 14.261], [7.958, 6.896, 9.806], [9.527, 0.378, 10.919], [6.477, 1.127, 8.266], [5.728, 0.21, 9.439], [7.535, 2.202, 11.364], [6.727, 9.781, 10.35], [4.5, 1.747, 13.188], [6.797, 8.0, 7.655], [10.422, 3.518, 9.396], [1.538, 8.068, 6.067], [9.853, 0.628, 8.336], [2.889, 5.972, 6.396], [6.051, 10.086, 6.214], [0.719, 5.994, 11.21], [0.601, 2.138, 9.976], [4.785, 4.361, 5.492], [3.593, 7.091, 16.462], [0.404, 4.84, 10.147], [3.81, 1.434, 11.727], [0.099, 0.596, 9.748], [9.567, 6.902, 5.847], [8.776, 3.505, 9.527], [6.907, 9.257, 11.881], [8.229, 6.477, 11.343], [9.976, 4.324, 5.816], [4.895, 9.647, 8.536], [7.15, 6.618, 8.449], [6.222, 2.207, 5.654], [2.191, 0.968, 14.654], [1.249, 7.38, 10.575], [7.487, 4.775, 5.382], [0.604, 3.731, 7.94], [3.409, 4.463, 6.374], [5.507, 8.925, 7.217], [6.265, 3.812, 5.94], [4.602, 3.017, 14.249], [3.819, 9.47, 14.726], [0.049, 7.833, 8.237], [9.393, 1.956, 13.137], [2.859, 7.511, 6.836], [9.774, 6.397, 11.869], [9.984, 9.557, 6.236], [7.791, 10.371, 12.654], [9.77, 0.587, 6.729], [9.418, 4.256, 22.256], [2.425, 9.507, 22.263], [7.668, 10.921, 22.741], [4.168, 1.861, 24.27], [0.629, 5.405, 20.652], [0.718, 1.293, 18.853], [2.424, 4.286, 19.916], [5.92, 3.008, 23.844], [1.152, 4.779, 18.315], [6.05, 5.517, 18.697], [4.173, 9.552, 24.221], [10.304, 9.268, 16.981], [6.388, 10.581, 18.428], [2.421, 6.785, 22.453], [7.671, 7.112, 24.265], [0.545, 10.736, 20.602], [7.67, 5.671, 22.74], [2.42, 4.257, 22.259], [9.249, 5.406, 18.639], [5.923, 4.254, 22.257], [4.169, 10.92, 22.745], [7.519, 8.249, 20.251], [9.42, 9.505, 22.259], [7.697, 6.69, 19.038], [0.671, 7.111, 24.268], [5.918, 1.534, 22.456], [7.67, 1.862, 24.266], [9.628, 2.576, 18.595], [0.549, 6.674, 18.984], [0.321, 10.376, 13.495], [9.419, 3.008, 23.841], [4.171, 4.303, 24.215], [0.642, 8.147, 20.441], [2.422, 8.256, 23.845], [2.42, 1.535, 22.455], [0.669, 1.863, 24.268], [4.172, 7.11, 24.266], [7.615, 2.999, 20.078], [8.788, 8.892, 15.781], [4.178, 5.394, 20.589], [0.67, 10.922, 22.744], [4.17, 5.671, 22.74], [9.422, 9.302, 20.234], [0.68, 7.228, 16.954], [5.9, 4.144, 20.192], [4.306, 6.565, 18.287], [7.686, 5.464, 20.663], [1.861, 9.73, 18.496], [4.605, 8.24, 19.436], [5.921, 8.257, 23.841], [2.42, 3.008, 23.843], [0.669, 9.553, 24.219], [5.916, 9.645, 20.082], [4.09, 10.436, 20.612], [2.522, 1.942, 18.006], [9.42, 1.532, 22.453], [2.614, 8.945, 20.16], [5.918, 9.505, 22.257], [7.837, 1.44, 18.752], [7.772, 10.791, 20.6], [5.921, 6.783, 22.451], [0.991, 2.881, 20.213], [7.668, 9.554, 24.216], [4.306, 2.955, 19.686], [7.67, 4.305, 24.218], [9.408, 7.968, 18.552], [0.667, 4.304, 24.215], [0.67, 5.672, 22.741], [9.421, 8.257, 23.844], [9.421, 6.784, 22.454], [6.294, 10.244, 15.058], [9.582, 3.958, 20.103], [0.447, 1.853, 14.27], [6.178, 2.763, 14.722], [2.828, 10.656, 12.048], [2.744, 10.556, 16.592], [4.173, 2.832, 17.644], [2.534, 6.981, 19.208], [10.271, 4.802, 16.526], [9.462, 10.487, 18.583], [6.405, 1.386, 16.03], [3.908, 3.234, 15.711], [4.64, 1.032, 16.761], [8.098, 1.318, 16.663], [1.427, 3.126, 13.312], [2.022, 7.146, 15.417], [1.38, 9.048, 15.574], [5.976, 7.728, 14.64], [1.273, 5.522, 15.113], [6.634, 7.619, 17.458], [2.05, 9.768, 13.575], [7.472, 7.575, 15.809], [2.103, 7.827, 13.576], [1.936, 5.342, 12.066], [3.614, 4.656, 18.003], [10.327, 2.904, 15.603], [0.55, 0.619, 16.774], [6.153, 2.713, 17.718]]}, "notes_on_the_results": {"known_limit": "Where our DFT code holds a lanthanide's 4f shell in the core, it uses pslibrary's PAW files with an added f projector. That projector was set by agreement with VASP, so a repeat in VASP isn't wholly independent. "}, "run_times": ["melt and quench of 2 cells with the learned potential PET-MAD, 64 runs (170 atoms): 2,599 to 6,915 s each on 4 vCPUs (AMD EPYC, Intel Xeon).", "r²SCAN relaxation in our DFT code, 128 runs (170 atoms): 125 to 1,267 s each on 16 vCPUs (AMD EPYC, Intel Xeon).", "HSE06 single point in our DFT code, 4 runs (170 atoms): 543 to 1,200 s each on 16 vCPUs (AMD EPYC, Intel Xeon)."]}